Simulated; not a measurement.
{"material": "amorphous Ga₀.₅Y₀.₅O₀.₉₁N₀.₃₉ on 4H-SiC", "family": "amorphous insulators on GaN and silicon carbide", "design": {"channel": "4H-SiC", "host": "Ga", "guest": "Y", "share": 0.5, "nitrogen": 0.3}, "what": "one cell of amorphous Ga₀.₅Y₀.₅O₀.₉₁N₀.₃₉", "formula": "Ga25Y25N20O45", "method": "Quenched from the melt with the learned potential PET-MAD, which also gave the vibrations, and relaxed with its cell in r²SCAN (our DFT code). The gap with vibrations is from one snapshot, so its difference from the gap at rest is noisy. A gap is at Γ. It passes over one filled level for every 20 anions, and up to as many empty ones that are spread over fewer than ten atoms. The optical permittivity is from r²SCAN in VASP.", "check_against_measurements": {"summary": "Barriers for holes were compared with 18 photoemission values from three groups, mostly of simple oxides on GaN. A change of insulator within one group's values was 0.63 eV off, against 1.03 eV for predicting no change, but among the metal oxides alone it was hardly better than predicting no change. Barriers for electrons failed the same check (1.6 eV off, no better than no change), and oxynitrides, the interface's own dipole and the other properties are unchecked.", "properties": {"barrier for holes": {"bar": "missed, with an error in a change of 0.63 eV, where 0.5 was allowed and predicting no change gives 1.03", "least_change_taken_as_resolved": "0.65 eV"}}, "failed": {"barrier for electrons": "an error in a change of 1.63 eV, against a bar of 0.50 and 1.60 for predicting no change"}}, "known_limit": "Against 12 measured cases on GaN and SiC, ten of this method's conduction edges were within about 0.8 eV, as often high as low. MgO's was about 3 eV too low, and that of an oxide of Al and Ti 1.5 eV too high. So a change in the barrier for electrons between insulators was no better than predicting none.", "caveats": ["By our own rule, a cell is partly crystallised if its cations' strongest Bragg peak is over half a perfect crystal's. Glassy ones have 0.15 to 0.4 of it, and some lie between.", "The hybrid's gaps of these glasses can miss those of real films by about 2 eV either way. Silica's is 9.9 eV against a measured 8.9 (Afanas'ev and Stesmans, 2000), and MgO's barriers on GaN are 2.3 eV for holes and 0.1 for electrons, against a measured 1.2 and 2.8 (Supardan and colleagues, 2019)."], "quench_ps": 14.1, "partly_crystallised": false, "density_g_cm3": 5.135, "optical_permittivity_zz": 4.359, "gap_ev": {"r2scan": 2.642, "hse06": 3.495, "dielectric_dependent_pbe0": 4.052, "dielectric_dependent_pbe0_with_vibrations": 3.965}, "cations": {"Ga": {"anions_around": 4.0, "median_bond_angstrom": 1.902}, "Y": {"anions_around": 6.2, "median_bond_angstrom": 2.352}}, "largest_force_left_ev_angstrom": 0.06, "structure_from_learned_potential": {"lattice_angstrom": [[11.728, 0.0, 0.0], [0.0, 11.728, 0.0], [0.0, 0.0, 11.728]], "sites_fractional": [["N", 0.5486, 0.516, 0.7615], ["O", 0.4607, 0.2811, 0.1401], ["Y", 0.7135, 0.6097, 0.0885], ["N", 0.5006, 0.0461, 0.112], ["Ga", 0.3847, 0.7751, 0.5998], ["Ga", 0.9921, 0.1713, 0.3806], ["Ga", 0.5306, 0.1095, 0.9686], ["Ga", 0.5689, 0.6628, 0.8112], ["N", 0.4906, 0.8092, 0.1874], ["Y", 0.487, 0.2858, 0.7112], ["O", 0.6176, 0.6083, 0.5209], ["Ga", 0.3946, 0.9205, 0.1283], ["Y", 0.9131, 0.9569, 0.5887], ["O", 0.8791, 0.5338, 0.4334], ["Ga", 0.1778, 0.945, 0.5545], ["Y", 0.9989, 0.6725, 0.469], ["Ga", 0.0849, 0.7189, 0.7008], ["O", 0.9814, 0.3167, 0.1268], ["O", 0.1267, 0.538, 0.3969], ["Ga", 0.4593, 0.7068, 0.0567], ["O", 0.8105, 0.4598, 0.6318], ["Ga", 0.3068, 0.7992, 0.847], ["O", 0.424, 0.1825, 0.8781], ["Ga", 0.4576, 0.483, 0.9007], ["O", 0.5644, 0.5871, 0.204], ["O", 0.2961, 0.703, 0.3261], ["Ga", 0.9729, 0.324, 0.8515], ["Y", 0.6712, 0.8047, 0.5644], ["O", 0.97, 0.667, 0.2709], ["O", 0.9233, 0.3226, 0.3675], ["N", 0.3898, 0.4783, 0.342], ["O", 0.9906, 0.2816, 0.6927], ["O", 0.907, 0.9856, 0.7763], ["Ga", 0.6403, 0.1135, 0.5662], ["O", 0.0743, 0.8224, 0.5761], ["O", 0.8527, 0.6435, 0.9624], ["N", 0.2447, 0.9754, 0.1456], ["O", 0.7489, 0.9207, 0.9491], ["O", 0.4387, 0.7644, 0.7589], ["Ga", 0.7363, 0.5001, 0.4935], ["Y", 0.8817, 0.8427, 0.295], ["Y", 0.3618, 0.0323, 0.7615], ["Y", 0.1811, 0.5773, 0.9638], ["Y", 0.5593, 0.1749, 0.2516], ["N", 0.6198, 0.0719, 0.4099], ["O", 0.4743, 0.1149, 0.6141], ["O", 0.6737, 0.1727, 0.9545], ["N", 0.4457, 0.3841, 0.5594], ["Y", 0.2778, 0.3109, 0.4168], ["O", 0.0615, 0.46, 0.8672], ["Y", 0.4846, 0.6925, 0.334], ["Ga", 0.7671, 0.0834, 0.3333], ["Y", 0.7296, 0.3332, 0.0253], ["O", 0.8065, 0.9867, 0.2007], ["N", 0.3208, 0.9177, 0.6127], ["O", 0.385, 0.1671, 0.3445], ["O", 0.3592, 0.8196, 0.9964], ["O", 0.0624, 0.1131, 0.2457], ["Y", 0.1431, 0.7035, 0.2179], ["Ga", 0.7719, 0.3387, 0.2959], ["O", 0.718, 0.9822, 0.6305], ["Y", 0.9338, 0.1281, 0.1082], ["O", 0.21, 0.6788, 0.7971], ["Ga", 0.17, 0.9067, 0.0162], ["O", 0.1183, 0.7502, 0.0346], ["O", 0.2303, 0.9966, 0.4138], ["N", 0.8935, 0.0556, 0.4259], ["O", 0.1239, 0.5142, 0.1317], ["Y", 0.9147, 0.8204, 0.9456], ["O", 0.2199, 0.313, 0.2406], ["N", 0.0441, 0.5769, 0.6351], ["N", 0.5922, 0.725, 0.9625], ["Y", 0.2342, 0.5058, 0.6886], ["Ga", 0.6237, 0.8568, 0.8718], ["O", 0.0788, 0.0492, 0.6233], ["O", 0.6738, 0.7676, 0.7451], ["Ga", 0.514, 0.4129, 0.4196], ["O", 0.5852, 0.4472, 0.0035], ["N", 0.8224, 0.3864, 0.8627], ["O", 0.793, 0.4542, 0.1768], ["Y", 0.9012, 0.5622, 0.8009], ["Ga", 0.7591, 0.344, 0.7242], ["Ga", 0.2778, 0.2711, 0.8695], ["Y", 0.3098, 0.1718, 0.1554], ["Ga", 0.2821, 0.5752, 0.4202], ["Ga", 0.131, 0.3507, 0.1168], ["Ga", 0.4873, 0.5347, 0.6111], ["N", 0.3498, 0.6215, 0.5674], ["N", 0.7516, 0.2057, 0.211], ["N", 0.2214, 0.1718, 0.7574], ["Y", 0.7482, 0.0717, 0.8104], ["Ga", 0.1531, 0.9849, 0.2784], ["O", 0.5512, 0.9938, 0.8459], ["N", 0.2168, 0.9326, 0.8601], ["Y", 0.966, 0.4802, 0.2512], ["N", 0.6665, 0.3842, 0.405], ["N", 0.6751, 0.2188, 0.6875], ["O", 0.7585, 0.7626, 0.1804], ["O", 0.8415, 0.8002, 0.4807], ["N", 0.3717, 0.5749, 0.0119], ["Ga", 0.1294, 0.2138, 0.6329], ["Y", 0.442, 0.4608, 0.1537], ["O", 0.1876, 0.3698, 0.5838], ["O", 0.2138, 0.2612, 0.0144], ["O", 0.1068, 0.2262, 0.4701], ["Y", 0.9975, 0.4082, 0.5416], ["O", 0.9625, 0.7477, 0.7892], ["O", 0.9592, 0.1851, 0.9244], ["Y", 0.0686, 0.0573, 0.8297], ["Y", 0.4219, 0.0127, 0.4619], ["Y", 0.6571, 0.9017, 0.1207], ["O", 0.5018, 0.8242, 0.487], ["O", 0.0673, 0.8569, 0.2983], ["O", 0.0186, 0.972, 0.0122], ["N", 0.3378, 0.4084, 0.8224]]}, "structure_after_r2scan": {"lattice_angstrom": [[11.45, 0.162, 0.023], [0.162, 11.954, -0.19], [0.023, -0.19, 11.737]], "sites_fractional": [["N", 0.542, 0.5304, 0.7717], ["O", 0.4491, 0.2843, 0.1395], ["Y", 0.7172, 0.6058, 0.0882], ["N", 0.501, 0.0484, 0.1056], ["Ga", 0.3888, 0.7828, 0.5981], ["Ga", 0.9859, 0.1736, 0.3793], ["Ga", 0.5315, 0.1183, 0.969], ["Ga", 0.5715, 0.6723, 0.8197], ["N", 0.4857, 0.8207, 0.1959], ["Y", 0.4978, 0.2847, 0.7111], ["O", 0.6265, 0.6112, 0.5348], ["Ga", 0.3937, 0.9293, 0.1235], ["Y", 0.9117, 0.9593, 0.5812], ["O", 0.8818, 0.5357, 0.4366], ["Ga", 0.1786, 0.9405, 0.5517], ["Y", 0.0049, 0.6671, 0.4766], ["Ga", 0.0874, 0.7158, 0.7095], ["O", 0.9604, 0.3153, 0.1058], ["O", 0.1336, 0.5092, 0.4122], ["Ga", 0.4593, 0.7118, 0.0661], ["O", 0.8178, 0.453, 0.6304], ["Ga", 0.3099, 0.7991, 0.8478], ["O", 0.4277, 0.1921, 0.8727], ["Ga", 0.4604, 0.4885, 0.9074], ["O", 0.5666, 0.6019, 0.209], ["O", 0.2877, 0.6908, 0.324], ["Ga", 0.9739, 0.3157, 0.8588], ["Y", 0.6776, 0.7997, 0.5721], ["O", 0.9836, 0.6623, 0.2845], ["O", 0.923, 0.3252, 0.3653], ["N", 0.3878, 0.4641, 0.343], ["O", 0.9754, 0.2801, 0.6908], ["O", 0.9048, 0.9883, 0.7621], ["Ga", 0.6428, 0.1091, 0.5616], ["O", 0.0798, 0.8174, 0.5822], ["O", 0.8576, 0.6236, 0.965], ["N", 0.241, 0.9871, 0.1366], ["O", 0.7543, 0.9253, 0.9521], ["O", 0.4447, 0.7745, 0.7568], ["Ga", 0.7394, 0.4972, 0.4976], ["Y", 0.8848, 0.8399, 0.294], ["Y", 0.363, 0.0351, 0.7619], ["Y", 0.1895, 0.5639, 0.9535], ["Y", 0.5516, 0.177, 0.2464], ["N", 0.6117, 0.0778, 0.4043], ["O", 0.4715, 0.1224, 0.6132], ["O", 0.676, 0.1797, 0.9569], ["N", 0.4426, 0.4002, 0.577], ["Y", 0.2572, 0.3189, 0.4072], ["O", 0.0645, 0.4444, 0.8729], ["Y", 0.4791, 0.7053, 0.3379], ["Ga", 0.7626, 0.0867, 0.3317], ["Y", 0.7499, 0.3342, 0.0239], ["O", 0.7998, 0.9831, 0.2065], ["N", 0.3272, 0.9264, 0.6072], ["O", 0.3701, 0.1716, 0.3407], ["O", 0.355, 0.8184, 0.0005], ["O", 0.0528, 0.113, 0.2417], ["Y", 0.1448, 0.6991, 0.203], ["Ga", 0.7693, 0.3386, 0.2959], ["O", 0.7121, 0.9778, 0.625], ["Y", 0.9235, 0.1194, 0.1032], ["O", 0.2208, 0.6744, 0.7987], ["Ga", 0.1675, 0.9055, 0.0123], ["O", 0.1132, 0.7506, 0.0277], ["O", 0.2256, 0.9852, 0.4071], ["N", 0.8887, 0.0624, 0.4279], ["O", 0.1163, 0.5118, 0.1225], ["Y", 0.9145, 0.7997, 0.9694], ["O", 0.186, 0.3141, 0.2367], ["N", 0.052, 0.5744, 0.6409], ["N", 0.5946, 0.7374, 0.97], ["Y", 0.253, 0.5012, 0.6795], ["Ga", 0.6293, 0.8631, 0.874], ["O", 0.0792, 0.0488, 0.6189], ["O", 0.6821, 0.7667, 0.7527], ["Ga", 0.508, 0.4079, 0.4322], ["O", 0.5943, 0.4513, 0.0096], ["N", 0.8221, 0.383, 0.8572], ["O", 0.7907, 0.4581, 0.1873], ["Y", 0.905, 0.5515, 0.8007], ["Ga", 0.7911, 0.324, 0.7107], ["Ga", 0.2743, 0.2765, 0.8664], ["Y", 0.2949, 0.1781, 0.1542], ["Ga", 0.2863, 0.5702, 0.4204], ["Ga", 0.1131, 0.3524, 0.1005], ["Ga", 0.4969, 0.547, 0.6172], ["N", 0.357, 0.6316, 0.561], ["N", 0.7494, 0.2053, 0.2123], ["N", 0.2125, 0.1714, 0.7632], ["Y", 0.7484, 0.0728, 0.811], ["Ga", 0.1492, 0.9867, 0.2702], ["O", 0.5531, 0.9984, 0.846], ["N", 0.2199, 0.9318, 0.8573], ["Y", 0.9694, 0.4782, 0.2592], ["N", 0.6648, 0.3854, 0.4105], ["N", 0.6849, 0.2145, 0.6802], ["O", 0.7886, 0.766, 0.1512], ["O", 0.8479, 0.7994, 0.4791], ["N", 0.3749, 0.5797, 0.0259], ["Ga", 0.1245, 0.2093, 0.6342], ["Y", 0.454, 0.4641, 0.158], ["O", 0.1886, 0.3577, 0.597], ["O", 0.2046, 0.2584, 0.0085], ["O", 0.1004, 0.2265, 0.4721], ["Y", 0.0026, 0.4086, 0.5424], ["O", 0.9642, 0.7399, 0.8039], ["O", 0.9452, 0.176, 0.9183], ["Y", 0.0643, 0.0498, 0.8273], ["Y", 0.4193, 0.0208, 0.4577], ["Y", 0.6566, 0.899, 0.1188], ["O", 0.5108, 0.8274, 0.4869], ["O", 0.0658, 0.8595, 0.2684], ["O", 0.0117, 0.9684, 0.0075], ["N", 0.3281, 0.4187, 0.8394]]}, "run_times": ["r²SCAN and HSE06 on the channel's crystal in our DFT code (8 atoms): 8 s on 16 vCPUs (Intel Xeon).", "melt, quench and vibrations of the glass with PET-MAD, 6 runs (115 atoms): 844 to 1,939 s each on 4 vCPUs (AMD EPYC, Intel Xeon).", "r²SCAN relaxation of the glass in our DFT code, 6 runs (115 atoms): 233 to 443 s each on 16 vCPUs (Intel Xeon).", "levels of the glass in our DFT code, once with HSE06 and twice with dielectric-dependent PBE0, 6 runs (115 atoms): 599 to 1,135 s each on 16 vCPUs (Intel Xeon).", "melt and quench of the insulator on the channel with PET-MAD, 10 runs (289 atoms): 1,073 to 1,561 s each on 16 vCPUs (AMD EPYC).", "r²SCAN relaxation of the stack in our DFT code, 10 runs (385 atoms): 336 to 670 s each on 16 vCPUs (Intel Xeon)."]}